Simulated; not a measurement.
{"formula": "Cs2S2", "space_group": "Immm", "property": "phonon spectrum", "method": {"name": "harmonic phonons by finite displacements in r²SCAN+rVV10", "program": "The DFT code for the forces and phonopy 4.13 for the interpolation, with our own scripts for the force constants and sums", "known_error": "In our tests of r²SCAN on insulators without moments, the highest optical frequency at Γ, without any longitudinal shift, was typically 1.3% from the measured one (91 crystals) and the entropy at 298 K 1.2% (62), with nine in ten within about 6 and 4%, but one soft polar mode was 30% too low."}, "notes": ["The force constants are from frozen waves at 12 distinct wavevectors, on a superlattice that is at least 17 Å across.", "The LO–TO splitting is from Born charges and ε∞ found by perturbation theory with r²SCAN.", "The sums over the modes are given whether or not the crystal survives to each temperature, and leave out anharmonicity and thermal expansion.", "An instability between the calculated wavevectors could be missed, as could a weak one to a uniform strain.", "The Debye temperature is that of a Debye spectrum with the same mean frequency, and can lie far from the usual one, which rests on the sound waves.", "The dispersion's lines are in the reciprocal axes of the conventional cell, and run from Γ up to the wave that doubles the primitive cell. A point with * is interpolated, which is least sure for the lowest branches, and can make a real mode imaginary. At ζ = 0 the longitudinal modes have their shift for that direction.", "Wavevectors q are in the reciprocal axes of the conventional cell.", "The remaining notes are on the crystal's structure and ground state.", "A real form can lie above another if it is made at high pressure or temperature. DFT can also misrank two forms, as r²SCAN puts rutile above anatase, and hcp Co above bcc.", "The gap in r²SCAN+rVV10 is typically 20 to 30% too narrow, by our tests."], "caution": "Some of these results are doubtful; see the notes after them.", "values": {"has_imaginary_modes": null, "highest_frequency_cm-1": 486, "optical_frequencies_at_gamma_cm-1": [48, 61, 69, 116, 119, 127, 129, 145, 486], "frequencies_at_zone_boundary_cm-1": {"q = (0, 1/2, 1/2)": [11, 21, 55, 59, 63, 72, 112, 119, 127, 141, 147, 485], "q = (0, 0, 1)": [18, 47, 49, 56, 69, 82, 104, 110, 127, 145, 149, 485], "q = (1/2, 0, 1/2)": [30, 43, 53, 58, 62, 74, 112, 113, 123, 143, 150, 485], "q = (1/2, 1/2, 0)": [38, 44, 51, 53, 56, 75, 114, 115, 122, 146, 151, 485]}, "dispersion_cm-1": {"(ζ, 0, 0)": {"ζ = 0": [0, 0, 0, 48, 61, 69, 116, 119, 129, 145, 170, 486], "ζ = 1/4*": [14, 15, 34, 53, 61, 70, 116, 117, 125, 148, 163, 485], "ζ = 1/2": [39, 41, 54, 55, 57, 72, 112, 113, 123, 148, 150, 485], "ζ = 3/4*": [47, 49, 51, 59, 60, 76, 108, 109, 135, 135, 149, 485], "ζ = 1": [18, 47, 49, 56, 69, 82, 104, 110, 127, 145, 149, 485]}, "(0, ζ, 0)": {"ζ = 0": [0, 0, 0, 48, 61, 69, 116, 127, 129, 145, 154, 486], "ζ = 1/4*": [8, 17, 31, 50, 60, 70, 115, 128, 130, 145, 147, 486], "ζ = 1/2": [13, 34, 51, 57, 59, 73, 112, 127, 133, 133, 147, 485], "ζ = 3/4*": [16, 44, 50, 57, 70, 77, 107, 117, 126, 141, 149, 485], "ζ = 1": [18, 47, 49, 56, 69, 82, 104, 110, 127, 145, 149, 485]}, "(0, 0, ζ)": {"ζ = 0": [0, 0, 0, 48, 61, 69, 116, 119, 127, 145, 167, 486], "ζ = 1/4*": [4, 14, 24, 52, 61, 68, 115, 118, 127, 145, 164, 486], "ζ = 1/2": [10, 29, 44, 59, 61, 67, 110, 115, 127, 147, 158, 485], "ζ = 3/4*": [15, 41, 49, 57, 67, 76, 106, 112, 127, 148, 150, 485], "ζ = 1": [18, 47, 49, 56, 69, 82, 104, 110, 127, 145, 149, 485]}}, "density_of_states": {"bin_width_cm-1": 25, "percent_of_modes": [5, 15, 30, 0, 19, 18, 4, 0, 0, 0, 0, 0, 0, 0, 0, 0, 0, 0, 0, 8]}, "mean_frequency_cm-1": 120, "mean_frequency_by_element_cm-1": {"Cs": 58, "S": 182}, "debye_temperature_of_the_mean_frequency_K": 230, "widest_gap_cm-1": 315, "branch_groups": [{"branches": 6, "range_cm-1": [0, 82], "kinetic_energy_percent": {"Cs": 92}}, {"branches": 5, "range_cm-1": [104, 170], "kinetic_energy_percent": {"S": 90}}, {"branches": 1, "range_cm-1": [485, 486], "kinetic_energy_percent": {"S": 100}}], "zero_point_energy_meV_per_atom": 22.3, "vibrational_free_energy_meV_per_atom": {"50 K": 20, "100 K": 11, "200 K": -22, "298 K": -65, "600 K": -243, "1000 K": -538}, "vibrational_entropy_J_per_K_mol_atoms": {"50 K": 11.2, "100 K": 23.2, "200 K": 38.0, "298 K": 47.4, "600 K": 64.3, "1000 K": 77.0}, "isochoric_heat_capacity_J_per_K_mol_atoms": {"50 K": 14.1, "100 K": 19.8, "200 K": 22.8, "298 K": 23.8, "600 K": 24.6, "1000 K": 24.8}, "isochoric_specific_heat_at_298_K_J_per_g_K": 0.289, "mean_on_site_force_constant_N_per_m": {"Cs": 32, "S": 99}, "rms_displacement_along_one_axis_at_298_K_Å": null, "rms_displacement_along_one_axis_at_0_K_Å": null, "rms_displacement_by_axis_at_298_K_Å": null}, "structure": {"cell": {"a": 5.091, "b": 7.387, "c": 8.821}, "sites": [["Cs", "4i", 0, 0, 0.2615], ["S", "4g", 0, 0.3571, 0]], "relaxed_in": "r²SCAN+rVV10", "starting_structure": "a measured one from the Crystallography Open Database"}, "ground_state": {"method": "r²SCAN+rVV10", "program": "dft", "energy_above_hull_meV_per_atom": 12, "magnetic_order": "none"}, "notes_on_the_results": {"notes": ["The optical frequencies at Γ are without the shift of the longitudinal modes, which takes none above the highest.", "The zone's boundary is listed only where a wave doubles the cell. The softest mode there has 80% of its kinetic energy on Cs and 20% on S, and moves the atoms mostly along a.", "A mode at Γ or on the zone's boundary is too soft, beside the calculation's noise, to be sure of its frequency or that it's real, so the displacements are unsettled and may be far off, and the sums at 50 to 200 K are less sure than the rest.", "The remaining notes are on the crystal's structure and ground state.", "Its volume ends 6% smaller and its cell's c ends 8% shorter than in the measured structure from which it began, which is beyond the usual error.", "The crystal lies 12 meV per atom above another structure of this formula, one built by analogy with a form of CsTe, in space group Pbam."]}, "run_times": {"this_property": ["r²SCAN+rVV10 single point, 7 runs (4 atoms, 256 k-points): 10 to 18 s each on 4 vCPUs (AMD EPYC), summing to 1.9 min.", "r²SCAN+rVV10 single point, 38 runs: from 8 s (8 atoms, 128 k-points) to 20 s (16 atoms, 64 k-points) on 16 vCPUs, summing to 8.9 min.", "r²SCAN DFPT permittivity and Born charges with their ground state (4 atoms, 96 k-points, further k-points of its own for the field's response): 14 s on 4 vCPUs (AMD EPYC).", "phonopy, phonon spectrum and thermal properties from given force constants (4 atoms): 2 s on 4 vCPUs (Intel Xeon).", "phonopy, phonon density of states from given force constants (4 atoms): 2 s on 4 vCPUs (Intel Xeon).", "phonopy, phonon dispersion from given force constants (4 atoms): 2 s on 4 vCPUs (Intel Xeon).", "Together these used 2.5 vCPU-hours."]}}